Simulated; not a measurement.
{"title": "Selective deposition: binding and first reactions of HfCp(OMe)₃ [(cyclopentadienyl)trimethoxohafnium] on bare cubic TaN(100), distorted", "notation": "A star marks what is bound to the surface. Cp is cyclopentadienyl and OMe is methoxo.", "series": [{"series": "Selective deposition: HfCp(OMe)₃ [(cyclopentadienyl)trimethoxohafnium] on each surface", "what_changes": "the surface"}, {"series": "Selective deposition: each precursor on bare cubic TaN(100), distorted", "what_changes": "the precursor"}], "method": {"slab": "The slab was cut from the bulk crystal, with 3 atomic layers. The lowest is held at the bulk's places. The best arrangements from annealing with the learned potential PET-MAD-S were at most 0.01 eV lower in DFT. For this record DFT relaxed all but the 32 held atoms of the slab's 96 (Ta₄₈N₄₈), in a periodic cell of 12.41 by 12.41 Å at 90° (1.54 nm²) that is 27.5 Å high.", "dft": "Plane-wave PAW DFT, with a cutoff of 540 eV (around which the plane waves fade out), a 3×3 mesh of k-points centred on Γ, Gaussian smearing of 0.2 eV and a dipole correction. Each gas is one molecule in a box, at the same cutoff. Structures were converged on r²SCAN+rVV10's own forces, to 0.03 eV/Å unless a doubt says otherwise, by our optimiser, in which a learned potential only chooses the next point. Each energy is then a single point with a search for lower electronic states, magnetic ones included. The values in optB88-vdW, rev-vdW-DF2 and RPBE are such single points on r²SCAN+rVV10's structures, and not those methods' own minima or saddles. RPBE has no dispersion term, so can put a state that dispersion binds, as it does a large adsorbed molecule, far too high.", "search_for_poses": "Poses of the whole molecule were proposed by the learned potential PET-MAD-S 1.6.0 and another learned potential, from 240 starts and by brief heating. DFT relaxed 6 of the lowest. The bound state is the lowest that stayed whole, of those and of the reactions' own starts, and a lower one may exist.", "search_for_reactions": "The sorts of reaction were chosen by rule, from the molecule's groups and the face's sites. Each was searched with the potential PET-MAD (PET-MAD-S 1.6, learned from r²SCAN without spin), with D3(BJ) added, from many docked starts at a few sites of each kind and from the lowest poses, by climbing from half-made bonds and by driving them. It would flatten this face, so its forces on the face's atoms were shifted to vanish at DFT's structure. DFT followed the likeliest paths of the likeliest sorts, going by their tops and by how firmly their products are held. A product is its own path's, where one was joined, and a lower one may lie at another site. A saddle has a negative curvature in DFT, and was followed down on both sides. No barrier was searched for between the gas, the bound state and a path's own start. A lower path, or another reaction altogether, may exist.", "warnings": "The optimiser's points go through the program's interface for dynamics, which can warn of a trajectory's energy whenever the search jumps to an unrelated structure. A real change of electronic state at a given structure shows against its single point, and is then listed as a doubt.", "states": "All of these are r²SCAN+rVV10's, unless a key names another method. An atom's number is its place in the cell, and a bonded neighbour is any atom within about 1.3 times the sum of the covalent radii, which at a saddle can be a mere contact. Energies count from the surface before the step, with any arriving gas far away. An imaginary wavenumber is from DFT's curvature along a direction that the optimiser's model gave, so its size is a lower limit. Atoms' moments are Hirshfeld's. Where a molecule has no bound empty level, its LUMO is a state of its box. A d band's centre is taken from 10 eV below the Fermi level to 5 eV above. The dipole is the whole cell's, and is positive where its positive end is on top. Lists of vibrations hold the other atoms still, and so can give a smaller imaginary one. Positions are those of the molecule and the atoms that hold it, with the vacuum along +z."}, "known_errors": ["This method's transition states missed our check against measurements: r²SCAN+rVV10 put 18 of 19, mostly of small molecules on silicon and metals, lower against the gas than experiments do, and was off by 0.38 eV on average (76% of their mean size, or 3.7 decades in a rate at 250 °C), and rev-vdW-DF2 by 0.30 eV (59%). A second check judged r²SCAN+rVV10's mean errors by pass marks that we fixed beforehand. Its measurements are mostly of small molecules, and its desorptions mostly of weakly bound ones, near 200 K. The 55 free-energy barriers to desorption from metals were 22% off, mostly too high, which passes, but is no better than guessing one value for all (rev-vdW-DF2 was 30% off, mostly too low, and misses). Without Au and Ag r²SCAN+rVV10's error is 32%, which would miss. The 31 on bare oxides and graphite were 18% off, which passes (rev-vdW-DF2 was 29% off, and misses). The 20 prefactors of desorption were 1.5 decades off, mostly too high, which only just passes, but is no better than guessing one value for all. The 16 free-energy barriers to a first reaction on metals were 26% off, mostly too low, which misses (rev-vdW-DF2 was 26% off, mostly too low, and misses). The 14 free-energy barriers to a layer's decomposition on metals were 51% off, mostly too high, which misses, and is no better than guessing one value for all (rev-vdW-DF2 was 50% off, and misses). The worst was four times too high, in a perfect layer that left its fragments no free site, and 3 more layers gave no value. The 10 chances that a precursor reacts at a collision were 4.2 decades off, too high in 8, which misses, and is no better than guessing one value for all (rev-vdW-DF2 was 4.0 decades off, too high in 8, and misses). About half of those references are our estimates from the dose that saturates a face, whereas the calculation is for its best site. The 12 chances that H₂ or CH₄ reacts at a collision with a metal were 1.6 decades off, too high in 12, which passes (rev-vdW-DF2 was 1.0 decades off, too high in 10, and passes). The 43 full layers' densities were 27% off, which misses. On metals the outcome was right for 42 of 43 molecules that react on heating, and 18 of 27 that leave whole, which misses. Another 5 of its slowest cases hadn't ended. No rate was checked for a precursor of Mo, Ru or Hf, on a native oxide, or for any precursor on a layer.", "In r²SCAN+rVV10, 39 bound states moved by 0.02 eV on average (1% of the binding), and by 0.2 eV at most. The tops of 34 fastest reactions moved by 0.11 eV (11% of the barrier): four were lower by 0.1 to 0.5 eV, and three were higher, the worst by 0.8 and 1.2 eV. Once a slower reaction's top fell by 0.5 eV, which made it the fastest. Both searches share their potentials and their rules for sites, so they can miss the same path.", "Outside the rates, energies are electronic ones, extrapolated to no smearing, with no zero-point, thermal or entropy terms and no spin–orbit coupling. They hold for this slab and coverage, and the slab's size wasn't varied for this case.", "The face is one ideal slab, without steps, defects or impurities other than any that its description names, and it carries one such molecule in each cell.", "These are calculated steps on ideal slabs, and no forecast of whether or where a film grows, even where the methods agree. A rule that we built on such steps called 22 of 50 published cases of selective deposition rightly (44%), where always saying “no selectivity” gets 25.", "The TaN(100) slab isn't in its lowest form. The values here count from the slab as it was prepared, unless they say otherwise. We didn't test whether a state has taken a lower form.", "Our TaN(100) has only three planes, which may be too few. "], "doubts": ["Real cubic TaN has vacancies. This perfect, thin slab distorts, which lifts one top N in four and lowers the energy by about 0.17 eV for each top Ta. That pattern is this cell's, not a measured one, and an adsorbate can change it.", "Some of these results are doubtful; see the notes after them."], "binding": {"value": {"quantity": "adsorption energy, which is negative where it binds. With its sign turned it's the barrier to desorption, if none lies in the way of adsorption", "eV": {"r²SCAN+rVV10": -4.58, "optB88-vdW": -4.18, "rev-vdW-DF2": -3.92, "RPBE": -1.28}, "agreement": "The slab's 3 methods with dispersion agree on the sign, and span 0.66 eV, or 14% of r²SCAN+rVV10's value. RPBE, without dispersion, has the same sign as r²SCAN+rVV10."}, "relaxed_poses_above_the_lowest_in_r²SCAN+rVV10_eV": "0.00, 0.06, 0.07, 0.09, 0.09, 0.10. These are the relaxations' own energies, before any search for a lower magnetic state.", "held_by": "1 bond between its Hf and the face's N and 3 bonds between its O and the face's Ta", "shortest_distances_Å": {"its Hf to the face's N": 2.22, "its O to the face's Ta": 2.1}, "its_most_stretched_bond": "Hf–O, by 18%", "states": {"the surface alone": {"bonded_neighbours_Å": {"Ta69": "N53 2.12, N81 2.15, N84 2.19, N85 2.20, N88 2.38", "N81": "Ta70 2.15, Ta69 2.15, Ta65 2.15, Ta66 2.15, Ta38 2.69"}, "bader_charges_e": {"Ta69": 1.82, "N81": -1.67}, "moments_muB": {"cell": 0.01, "Ta69": -0.04, "N81": 0.0}, "work_function_eV": 3.34, "d_band_centres_from_the_fermi_level_eV": {"Ta69": -0.01}, "dipole_e_Å": 0.37}, "the free molecule": {"bonded_neighbours_Å": {"Hf97": "O119 1.92, O114 1.92, O109 1.93, C101 2.51, C100 2.52, C102 2.52, C99 2.52, C98 2.52"}, "bader_charges_e": {"Hf97": 2.53}, "homo_lumo_gap_eV": {"r²SCAN+rVV10": 5.6}}, "the bound molecule": {"bonded_neighbours_Å": {"Ta69": "N81 2.18, N85 2.21, N84 2.22, N88 2.29, N53 2.35", "N81": "Ta66 2.14, Ta69 2.18, Ta38 2.20, Ta65 2.21, Ta70 2.24, Hf97 2.22", "Hf97": "O109 2.14, O114 2.17, O119 2.26, N81 2.22, C102 2.51, C101 2.51, C98 2.52, C100 2.53, C99 2.53"}, "bader_charges_e": {"Ta69": 1.56, "N81": -1.86, "Hf97": 2.11, "sum over the atoms from the gas": -0.6}, "moments_muB": {"cell": -0.05, "Ta69": 0.0, "N81": 0.0, "Hf97": 0.0}, "work_function_eV": 2.97, "dipole_e_Å": 0.58}}, "vibrations": {"method": "r²SCAN+rVV10, harmonic, with imaginary wavenumbers written as negative", "moving_atoms": "C8H14HfNO3", "zero_point_energy_less_the_reactants_eV": 0.11, "wavenumbers_per_cm": [3240, 3227, 3221, 3210, 3204, 3098, 3064, 3044, 3028, 3022, 3016, 2963, 2956, 2946, 1493, 1489, 1478, 1475, 1473, 1469, 1464, 1462, 1457, 1452, 1443, 1400, 1383, 1286, 1186, 1180, 1176, 1163, 1161, 1158, 1145, 1088, 1084, 1070, 1059, 1055, 1040, 1030, 897, 893, 862, 857, 807, 798, 782, 622, 618, 586, 538, 504, 473, 440, 400, 349, 343, 316, 296, 293, 278, 265, 257, 243, 236, 217, 177, 163, 145, 141, 121, 120, 106, 101, 90, 83, 69, 51, 41]}, "positions_Å": "Ta38 6.38 6.21 8.37; N53 7.78 4.53 8.05; Ta65 4.63 4.58 10.27; Ta66 4.70 7.81 10.32; Ta69 7.72 4.76 10.39; Ta70 7.74 7.72 10.31; N81 6.10 6.21 10.55; N84 6.26 3.09 10.52; N85 9.40 6.19 10.38; N88 9.32 3.11 10.38; Hf97 6.37 6.00 12.75; C98 8.12 5.76 14.55; C99 6.99 6.33 15.18; C100 5.95 5.37 15.16; C101 6.44 4.21 14.52; C102 7.79 4.45 14.13; H103 9.07 6.25 14.38; H104 6.93 7.31 15.62; H105 4.97 5.51 15.58; H106 5.88 3.32 14.31; H107 8.45 3.74 13.66; C108 8.25 8.69 13.21; O109 7.64 7.68 12.42; H110 7.92 9.68 12.89; H111 9.34 8.65 13.10; H112 7.99 8.55 14.26; C113 3.44 4.74 13.14; O114 4.62 4.77 12.37; H115 2.73 4.02 12.72; H116 3.66 4.42 14.16; H117 2.97 5.73 13.17; C118 4.59 8.66 13.32; O119 4.82 7.61 12.41; H120 3.60 9.10 13.15; H121 5.35 9.45 13.20; H122 4.64 8.28 14.35"}, "notes_on_the_binding": ["In optB88-vdW the atoms' moments differ much from r²SCAN+rVV10's in the surface alone and the bound molecule.", "In rev-vdW-DF2 the atoms' moments differ much from r²SCAN+rVV10's in the surface alone and the bound molecule.", "In RPBE the atoms' moments differ much from r²SCAN+rVV10's in the surface alone and the bound molecule."], "reactions": [{"sort": "scission of one of its C–H bonds on the face's metal atoms", "equation": "HfCp(OMe)₃ → C₈H₁₃HfO₃* + H*, by C–H scission, on the face's metal atoms", "outcome": "All the structures that it had calculated, on any proposed path, were then linked to their near neighbours. The top that is given is the highest structure on the lowest such chain from the whole molecule to a product of this sort, perhaps at another site. That product lies at about -4.9 eV in r²SCAN+rVV10, but the products that are given are the first search's. Any doubts or notes on a saddle or a path are the first search's.", "doubts": ["Its top is the highest structure on the lowest way through all that DFT's search calculated, and may be no true saddle.", "Some of these results are doubtful; see the notes after them."], "values": [{"quantity": "barrier, from the bound molecule to the approximate top", "eV": {"r²SCAN+rVV10": 1.15, "optB88-vdW": 1.23, "rev-vdW-DF2": 1.09, "RPBE": 1.54}, "agreement": "The slab's 3 methods with dispersion span 0.14 eV, or 12% of r²SCAN+rVV10's value."}, {"quantity": "energy of the approximate top, from the reactants apart", "eV": {"r²SCAN+rVV10": -3.43, "optB88-vdW": -2.95, "rev-vdW-DF2": -2.82, "RPBE": 0.26}, "agreement": "The slab's 3 methods with dispersion agree on the sign, and span 0.61 eV, or 18% of r²SCAN+rVV10's value. RPBE, without dispersion, has the opposite sign to r²SCAN+rVV10."}, {"quantity": "reaction energy with all the products on the surface, from the reactants apart", "eV": {"r²SCAN+rVV10": -4.86, "optB88-vdW": -4.36, "rev-vdW-DF2": -4.13, "RPBE": -1.07}, "agreement": "The slab's 3 methods with dispersion agree on the sign, and span 0.73 eV, or 15% of r²SCAN+rVV10's value. RPBE, without dispersion, has the same sign as r²SCAN+rVV10."}], "notes": ["In optB88-vdW the atoms' moments differ much from r²SCAN+rVV10's in the surface before the step, the path's start, the saddle, the path's end and the approximate top.", "In rev-vdW-DF2 the atoms' moments differ much from r²SCAN+rVV10's in the surface before the step, the path's start, the saddle, the path's end and the approximate top.", "In RPBE the atoms' moments differ much from r²SCAN+rVV10's in the surface before the step, the path's start, the saddle, the path's end and the approximate top."], "states": [{"state": "the approximate top", "lengths_Å": {"C102–H107": 1.46, "H107–Ta77": 1.89, "C102–Ta77": 2.3}, "bonded_neighbours_Å": {"Ta77": "H107 1.89, N92 2.11, N89 2.19, N61 2.38, N93 2.40, N96 2.42, C102 2.30", "C102": "C101 1.44, C98 1.44, Hf97 2.30, Ta77 2.30", "H107": "Ta77 1.89"}, "bader_charges_e": {"Ta77": 1.83, "C102": -0.52, "H107": -0.14}, "moments_muB": {"cell": 0.25, "Ta77": 0.01, "C102": 0.0, "H107": 0.0}, "work_function_eV": 2.78, "dipole_e_Å": 0.79}, {"state": "the path's end", "is": "a minimum", "energy_eV": -4.86, "lengths_Å": {"C99–H104": 3.14, "H104–Ta75": 3.53, "C99–Ta75": 2.21}, "bonded_neighbours_Å": {"Ta75": "N91 2.14, N90 2.20, N87 2.28, N86 2.38, N59 2.40, C99 2.21", "C99": "C98 1.44, C100 1.44, Ta75 2.21, Hf97 2.31", "H104": "Ta79 1.78"}, "bader_charges_e": {"Ta75": 1.93, "C99": -0.56, "H104": -0.47, "sum over the atoms from the gas": -1.36}, "moments_muB": {"cell": 0.69, "Ta75": 0.0, "C99": 0.0, "H104": 0.0}, "work_function_eV": 2.93, "dipole_e_Å": 0.66, "other_bonds_since_the_reactants": "Ta70–O114, Ta71–O119, Ta74–O109, Ta79–H104 and N86–Hf97 formed"}], "vibrations_at_its_top": {"method": "r²SCAN+rVV10, harmonic, with imaginary wavenumbers written as negative", "moving_atoms": "C8H14HfNO3", "zero_point_energy_less_the_reactants_eV": -0.06, "wavenumbers_per_cm": [3215, 3206, 3197, 3188, 3065, 3051, 3050, 3041, 3026, 3012, 2968, 2959, 2944, 1492, 1484, 1476, 1475, 1468, 1467, 1461, 1456, 1453, 1445, 1436, 1411, 1360, 1301, 1202, 1186, 1184, 1182, 1161, 1159, 1158, 1126, 1076, 1072, 1067, 1061, 1056, 1030, 1024, 896, 879, 861, 847, 808, 792, 682, 607, 603, 475, 439, 435, 415, 390, 383, 356, 342, 328, 318, 284, 274, 235, 231, 214, 197, 187, 176, 166, 156, 151, 144, 129, 111, 105, 93, 77, 67, 54, -1018]}, "positions_Å": {"the approximate top": "N61 1.71 4.62 8.16; Ta65 4.78 4.55 10.29; Ta66 4.69 7.75 10.31; Ta77 1.21 4.61 10.49; Ta78 1.58 7.86 10.29; N89 -0.06 6.38 10.32; N92 0.03 2.86 10.36; N93 3.07 6.11 10.46; N96 3.07 3.06 10.40; Hf97 2.98 6.04 12.56; C98 2.21 3.89 13.48; C99 2.52 4.53 14.70; C100 1.67 5.65 14.83; C101 0.83 5.68 13.70; C102 1.18 4.63 12.79; H103 2.74 3.04 13.06; H104 3.25 4.20 15.43; H105 1.62 6.31 15.68; H106 0.08 6.44 13.48; H107 0.01 4.46 11.94; C108 5.65 7.71 13.28; O109 4.53 7.58 12.43; H110 6.42 6.96 13.04; H111 5.35 7.57 14.33; H112 6.09 8.71 13.17; C113 5.55 4.15 13.33; O114 4.72 4.79 12.38; H115 6.60 4.28 13.05; H116 5.40 4.60 14.31; H117 5.33 3.08 13.38; C118 1.79 8.92 13.24; O119 1.81 7.81 12.36; H120 0.97 9.60 12.96; H121 2.74 9.47 13.18; H122 1.63 8.58 14.26", "the path's end": "N61 1.60 4.48 8.10; Ta70 -4.79 7.62 10.37; Ta71 -4.82 10.99 10.33; Ta74 -1.51 7.74 10.34; Ta75 -1.42 10.90 10.44; Ta77 1.44 4.56 10.22; Ta79 1.56 -1.56 10.36; N89 -0.01 6.16 10.54; N92 0.01 3.11 10.97; N93 3.05 6.18 10.38; N96 3.13 3.11 10.44; Hf97 -3.09 9.40 12.60; C98 -0.89 9.98 13.52; C99 -1.42 10.99 12.64; C100 -2.46 11.62 13.41; C101 -2.62 10.96 14.65; C102 -1.64 9.93 14.72; H103 -0.10 9.30 13.25; H104 1.68 10.97 12.14; H105 -3.09 12.41 13.05; H106 -3.31 11.22 15.44; H107 -1.46 9.28 15.56; C108 -1.77 6.56 13.26; O109 -1.85 7.68 12.40; H110 -2.64 5.91 13.11; H111 -1.76 6.91 14.30; H112 -0.86 6.00 13.07; C113 -5.67 7.60 13.40; O114 -4.61 7.82 12.49; H115 -5.97 6.55 13.39; H116 -5.35 7.86 14.41; H117 -6.54 8.21 13.14; C118 -5.75 11.13 13.35; O119 -4.82 10.66 12.40; H120 -6.77 10.85 13.06; H121 -5.71 12.22 13.42; H122 -5.54 10.70 14.33"}, "notes_on_the_results": {"doubts": ["The single point of the surface before the step has a force of 0.10 eV/Å, where the run that made its structure had 0.03. That run had no spin, and the single point has moments.", "The single point of the path's start has a force of 0.17 eV/Å, where the run that made its structure had 0.02. That run had no spin, and the single point has moments.", "The single point of the saddle has a force of 0.16 eV/Å, where the run that made its structure had 0.01. That run had no spin, and the single point has moments.", "The single point of the path's end, whose energy is the one used, lies 0.05 eV below the run that made its structure, so the two are probably in different electronic states.", "The program warned of the electronic state or energy of the path's end (changed order).", "The program warned of the electronic state or energy of the approximate top (uncompensated moments)."]}}, {"sort": "scission of one of its C–H bonds at the face's N", "equation": "HfCp(OMe)₃ → C₈H₁₃HfO₃* + H*, by C–H scission, with the H going to the face's N", "reacting_bonds": {"where_the_path's_search_began": "at a C bonded to two C, one H and one Hf, with the molecule's H brought to an N atom bonded to five Ta, and its C to a Ta atom bonded to five N", "bonds_to_form": ["H107–N88"], "bonds_to_break": ["C102–H107"], "pairs_that_the_search_drew_together": ["C102–Ta69"]}, "outcome": "One saddle was found on the path. The product has a lower form, which a learned potential found and DFT relaxed, and the way to it wasn't calculated. The reaction energy is that form's.", "doubts": ["Some of these results are doubtful; see the notes after them."], "values": [{"quantity": "barrier, from the bound molecule to the highest saddle", "eV": {"r²SCAN+rVV10": 1.29, "optB88-vdW": 1.42, "rev-vdW-DF2": 1.25, "RPBE": 1.71}, "agreement": "The slab's 3 methods with dispersion span 0.17 eV, or 13% of r²SCAN+rVV10's value."}, {"quantity": "energy of the highest saddle, from the reactants apart", "eV": {"r²SCAN+rVV10": -3.29, "optB88-vdW": -2.76, "rev-vdW-DF2": -2.67, "RPBE": 0.43}, "agreement": "The slab's 3 methods with dispersion agree on the sign, and span 0.62 eV, or 19% of r²SCAN+rVV10's value. RPBE, without dispersion, has the opposite sign to r²SCAN+rVV10."}, {"quantity": "reaction energy with all the products on the surface, from the reactants apart", "eV": {"r²SCAN+rVV10": -4.05, "optB88-vdW": -3.44, "rev-vdW-DF2": -3.26, "RPBE": -0.29}, "agreement": "The slab's 3 methods with dispersion agree on the sign, and span 0.79 eV, or 20% of r²SCAN+rVV10's value. RPBE, without dispersion, has the same sign as r²SCAN+rVV10."}], "notes": ["In optB88-vdW the atoms' moments differ much from r²SCAN+rVV10's in the surface before the step, the path's start, the saddle, the path's end and the settled product.", "In rev-vdW-DF2 the atoms' moments differ much from r²SCAN+rVV10's in the surface before the step, the path's start, the saddle, the path's end and the settled product.", "In RPBE the atoms' moments differ much from r²SCAN+rVV10's in the surface before the step, the path's start, the saddle, the path's end and the settled product."], "states": [{"state": "the saddle", "is": "a saddle", "energy_eV": -3.29, "lengths_Å": {"H107–N88": 1.28, "C102–H107": 1.53, "C102–Ta69": 2.3}, "angles_deg": {"C102–H107–N88": 164}, "imaginary_wavenumber_per_cm": 1406, "bonded_neighbours_Å": {"Ta69": "H107 2.07, N85 2.22, N81 2.23, N84 2.26, N53 2.27, N88 2.37, C102 2.30", "N88": "H107 1.28, Ta76 2.20, Ta73 2.25, Ta41 2.35, Ta69 2.37, Ta72 2.46", "C102": "C98 1.44, C101 1.44, Ta69 2.30, Hf97 2.36", "H107": "N88 1.28, Ta69 2.07"}, "bader_charges_e": {"Ta69": 1.74, "N88": -1.74, "C102": -0.57, "H107": 0.35, "sum over the atoms from the gas": -0.74}, "moments_muB": {"cell": 0.19, "Ta69": 0.0, "N88": 0.0, "C102": 0.0, "H107": 0.0}, "work_function_eV": 2.9, "dipole_e_Å": 0.66, "other_bonds_since_the_reactants": "Ta65–O114, Ta66–O119, Ta70–O109 and N81–Hf97 formed"}, {"state": "the settled product", "bonded_neighbours_Å": {"Ta69": "C102 2.23, N84 2.25, N88 2.27, N85 2.29, N81 2.38, N53 2.40", "N88": "H107 1.03, Ta76 2.14, Ta69 2.27, Ta73 2.27, Ta72 2.28", "C102": "C98 1.44, C101 1.44, Ta69 2.23, Hf97 2.32", "H107": "N88 1.03"}, "bader_charges_e": {"Ta69": 1.74, "N88": -1.52, "C102": -0.57, "H107": 0.36}, "moments_muB": {"cell": 0.63, "Ta69": 0.0, "N88": 0.0, "C102": 0.0, "H107": 0.0}, "work_function_eV": 2.7, "dipole_e_Å": 0.84}], "notes_on_the_results": {"doubts": ["The single point of the surface before the step has a force of 0.10 eV/Å, where the run that made its structure had 0.03. That run had no spin, and the single point has moments.", "The single point of the path's end has a force of 0.11 eV/Å, where the run that made its structure had 0.02. That run had no spin, and the single point has moments.", "The single point of the settled product has a force of 0.14 eV/Å, where the run that made its structure had 0.03. That run had no spin, and the single point has moments."]}}, {"sort": "scission of its Hf–OMe bond", "equation": "HfCp(OMe)₃ → Hf(C₅H₅)(OMe)₂* + OMe*", "outcome": "All the structures that it had calculated, on any proposed path, were then linked to their near neighbours. The top that is given is the highest structure on the lowest such chain from the whole molecule to a product of this sort, perhaps at another site. That product is the one given on the surface. Any doubts or notes on a saddle or a path are the first search's.", "doubts": ["Its top is the highest structure on the lowest way through all that DFT's search calculated, and may be no true saddle.", "Some of these results are doubtful; see the notes after them."], "values": [{"quantity": "barrier, from the bound molecule to the approximate top", "eV": {"r²SCAN+rVV10": 1.14, "optB88-vdW": 1.16, "rev-vdW-DF2": 1.17, "RPBE": 1.02}, "agreement": "The slab's 3 methods with dispersion span 0.03 eV, or 3% of r²SCAN+rVV10's value."}, {"quantity": "energy of the approximate top, from the reactants apart", "eV": {"r²SCAN+rVV10": -3.44, "optB88-vdW": -3.02, "rev-vdW-DF2": -2.75, "RPBE": -0.26}, "agreement": "The slab's 3 methods with dispersion agree on the sign, and span 0.69 eV, or 20% of r²SCAN+rVV10's value. RPBE, without dispersion, has the same sign as r²SCAN+rVV10."}, {"quantity": "reaction energy with all the products on the surface, from the reactants apart", "eV": {"r²SCAN+rVV10": -3.9, "optB88-vdW": -3.48, "rev-vdW-DF2": -3.21, "RPBE": -0.85}, "agreement": "The slab's 3 methods with dispersion agree on the sign, and span 0.69 eV, or 18% of r²SCAN+rVV10's value. RPBE, without dispersion, has the same sign as r²SCAN+rVV10."}], "notes": ["In optB88-vdW the atoms' moments differ much from r²SCAN+rVV10's in the surface before the step, the surface after the step, the approximate top and the products together on the surface.", "In rev-vdW-DF2 the atoms' moments differ much from r²SCAN+rVV10's in the surface before the step, the surface after the step, the approximate top and the products together on the surface.", "In RPBE the atoms' moments differ much from r²SCAN+rVV10's in the surface before the step, the surface after the step, the approximate top and the products together on the surface."], "states": [{"state": "the approximate top", "lengths_Å": {"Hf97–O109": 4.39, "Hf97–N84": 2.23, "O109–Ta69": 2.48}, "bonded_neighbours_Å": {"Ta69": "N85 2.12, N88 2.21, N53 2.23, N84 2.27, N81 2.31, O109 2.48", "N84": "Ta72 2.17, Ta65 2.19, Ta37 2.20, Ta69 2.27, Ta68 2.39, Hf97 2.23", "Hf97": "O119 2.11, O114 2.12, N84 2.23, C100 2.47, C99 2.50, C101 2.51, C98 2.54, C102 2.54", "O109": "C108 1.41, Ta73 2.12, Ta69 2.48"}, "bader_charges_e": {"Ta69": 1.9, "N84": -1.8, "Hf97": 1.84, "O109": -1.21}, "moments_muB": {"cell": 1.09, "Ta69": 0.02, "N84": 0.0, "Hf97": 0.01, "O109": 0.0}, "work_function_eV": 3.01, "dipole_e_Å": 0.55}, {"state": "the products together on the surface", "bonded_neighbours_Å": {"Ta69": "N85 2.13, N53 2.15, N81 2.15, N84 2.19, N88 2.33", "N84": "Ta72 2.18, Ta65 2.19, Ta69 2.19, Ta37 2.24, Ta68 2.35, Hf97 2.22", "Hf97": "O119 2.11, O114 2.13, N84 2.22, C100 2.47, C101 2.50, C99 2.50, C98 2.54, C102 2.54", "O109": "C108 1.40, Ta73 1.94"}, "bader_charges_e": {"Ta69": 1.85, "N84": -1.82, "Hf97": 1.84, "O109": -1.19}, "moments_muB": {"cell": 1.21, "Ta69": 0.09, "N84": 0.0, "Hf97": 0.02, "O109": 0.0}, "work_function_eV": 3.03, "dipole_e_Å": 0.57}], "notes_on_the_results": {"doubts": ["A stretch of that way, between two like minima, has no located saddle, and a higher one may lie there.", "The single point of the surface before the step has a force of 0.10 eV/Å, where the run that made its structure had 0.03. That run had no spin, and the single point has moments.", "The single point of the surface after the step has a force of 0.17 eV/Å, where the run that made its structure had 0.01. That run had no spin, and the single point has moments.", "The single point of the products together on the surface has a force of 0.25 eV/Å, where the run that made its structure had 0.02. That run had no spin, and the single point has moments."]}}], "other_sorts_that_were_searched": [{"sort": "scission of its Hf–C₅H₅ bond", "equation": "HfCp(OMe)₃ → Hf(OMe)₃* + C₅H₅*", "outcome": "The potential ranked it behind those above, so DFT didn't follow it."}], "rates": {"about": "Rates are by transition-state theory, from each named method's energies on r²SCAN+rVV10's structures, with a value for each temperature. The spread is the range of the methods' logarithms. rev-vdW-DF2 and optB88-vdW are close kin, so their agreement shows little. Gases are ideal, with their translation, rigid rotation, symmetry number and spin. Calculated vibrations are r²SCAN+rVV10's harmonic ones, of the whole molecule and of the surface's light atoms that it engages. A small imaginary one counts as real, and any under 50 cm⁻¹ is raised to that. Estimated vibrations come from a rule of ours, which turns a gas's rigid motions into soft vibrations and is fitted to calculated ones, so their prefactors are only typical ones. On 919 calculated states, most of them outside that fit, it misses the free energy's thermal part by 12% on average (about 13-fold in a rate at 280 °C), and by far more with bulky ligands, so it's shifted to match a like calculated state where there is one. Every site is taken to cover 0.2 nm², to match the calculated one, to ignore its neighbours and to trap each molecule that strikes it while it's empty. Desorption follows from that by detailed balance. “At once” marks a constant over kT/h, about 10¹³ s⁻¹, where this theory fails and no spread is given. A reaction's rate is how fast an unreacted site is converted for good, if that were its only reaction. A product can fall back until its by-product leaves, or until a further step uses it up, which is assumed to take a second. Only the time that a site spends unreacted is counted, so a rate can exceed that step's. An H atom that splits off an arriving molecule on a metal is assumed not to return. The rate includes the wait for a molecule, so it can't exceed the collisions, and methods that all reach that limit may still differ on the barrier. Tunnelling, other conformers and a weakly bound molecule's free gliding are left out, so the spread isn't the whole error. These are single steps on an ideal face, and not rates of growth.", "celsius": [150, 250, 350, 450], "gas_pressure_Pa": 10, "log10_collisions_with_a_site_per_second": [4.1, 4.1, 4.1, 4.0], "the_whole_molecule": {"vibrations": "calculated", "entropy_of_adsorption_J_per_mol_K_at_250_C_and_1_bar": -300, "desorption": {"log10_prefactor_per_second_at_250_C": 23.6, "arrhenius_activation_energy_eV_at_250_C": {"r²SCAN+rVV10": 4.47, "rev-vdW-DF2": 3.81, "optB88-vdW": 4.07}, "log10_rate_constant_per_second": {"r²SCAN+rVV10": [-29.7, -19.5, -12.6, -7.6], "rev-vdW-DF2": [-21.8, -13.1, -7.3, -3.0], "optB88-vdW": [-24.9, -15.7, -9.4, -4.9], "spread": [7.9, 6.4, 5.3, 4.6]}}, "log10_share_of_sites_taken_if_it_did_not_react": {"r²SCAN+rVV10": [0.0, 0.0, 0.0, 0.0], "rev-vdW-DF2": [0.0, 0.0, 0.0, 0.0], "optB88-vdW": [0.0, 0.0, 0.0, 0.0], "spread": [0.0, 0.0, 0.0, 0.0]}}, "reactions": [{"equation": "HfCp(OMe)₃ → C₈H₁₃HfO₃* + H*, by C–H scission, on the face's metal atoms", "note": "An approximate top stands in for its transition state, so its rate is rough. By r²SCAN+rVV10 at 350 °C its H could return within a second, so its rate holds only if that H is carried off.", "vibrations": "calculated and estimated", "over_its_transition_state_from_the_bound_molecule": {"log10_prefactor_per_second_at_250_C": 12.6, "arrhenius_activation_energy_eV_at_250_C": {"r²SCAN+rVV10": 1.01, "rev-vdW-DF2": 0.95, "optB88-vdW": 1.09}, "log10_rate_constant_per_second": {"r²SCAN+rVV10": [0.6, 2.9, 4.5, 5.6], "rev-vdW-DF2": [1.3, 3.5, 4.9, 6.0], "optB88-vdW": [-0.3, 2.2, 3.8, 5.1], "spread": [1.6, 1.3, 1.1, 0.9]}}, "log10_reverse_rate_constant_per_second": {"r²SCAN+rVV10": [-2.7, 0.3, 2.4, 3.9], "rev-vdW-DF2": [-1.1, 1.6, 3.5, 4.9], "optB88-vdW": [-2.5, 0.5, 2.6, 4.1], "spread": [1.6, 1.3, 1.1, 1.0]}, "log10_chance_that_a_colliding_molecule_reacts_before_it_leaves": {"r²SCAN+rVV10": [0.0, 0.0, 0.0, 0.0], "rev-vdW-DF2": [0.0, 0.0, 0.0, 0.0], "optB88-vdW": [0.0, 0.0, 0.0, 0.0], "spread": [0.0, 0.0, 0.0, 0.0]}, "log10_rate_per_site_per_second_if_it_were_the_only_reaction": {"r²SCAN+rVV10": [0.6, 2.9, 3.9, 4.0], "rev-vdW-DF2": [1.3, 3.4, 4.0, 4.0], "optB88-vdW": [-0.3, 2.2, 3.6, 4.0], "spread": [1.6, 1.2, 0.4, 0.0]}}, {"equation": "HfCp(OMe)₃ → C₈H₁₃HfO₃* + H*, by C–H scission, with the H going to the face's N", "note": "By r²SCAN+rVV10 at 150 °C its product mostly falls back, so its rate rests on the assumed further step, and would be higher if that is quicker.", "vibrations": "calculated", "over_its_transition_state_from_the_bound_molecule": {"log10_prefactor_per_second_at_250_C": 12.6, "log10_rate_constant_per_second": {"r²SCAN+rVV10": [-1.1, 1.5, 3.3, 4.6], "rev-vdW-DF2": [-0.6, 1.9, 3.6, 4.8], "optB88-vdW": [-2.7, 0.2, 2.2, 3.6], "spread": [2.1, 1.7, 1.4, 1.2]}}, "log10_rate_per_site_per_second_if_it_were_the_only_reaction": {"r²SCAN+rVV10": [-6.9, -5.7, -4.9, -4.3], "rev-vdW-DF2": [-8.3, -6.9, -5.9, -5.1], "optB88-vdW": [-9.3, -7.7, -6.6, -5.7], "spread": [2.4, 2.0, 1.7, 1.4]}}, {"equation": "HfCp(OMe)₃ → Hf(C₅H₅)(OMe)₂* + OMe*", "note": "An approximate top stands in for its transition state, so its rate is rough. By r²SCAN+rVV10 at 150 °C its product mostly falls back, so its rate rests on the assumed further step, and would be higher if that is quicker.", "vibrations": "calculated", "over_its_transition_state_from_the_bound_molecule": {"log10_prefactor_per_second_at_250_C": 13.7, "log10_rate_constant_per_second": {"r²SCAN+rVV10": [0.2, 2.8, 4.5, 5.8], "rev-vdW-DF2": [-0.1, 2.5, 4.3, 5.6], "optB88-vdW": [0.1, 2.7, 4.4, 5.7], "spread": [0.3, 0.3, 0.2, 0.2]}}, "log10_rate_per_site_per_second_if_it_were_the_only_reaction": {"r²SCAN+rVV10": [-6.5, -5.0, -3.9, -3.2], "rev-vdW-DF2": [-6.9, -5.3, -4.2, -3.4], "optB88-vdW": [-6.7, -5.2, -4.1, -3.3], "spread": [0.4, 0.3, 0.3, 0.2]}}]}, "notes_on_the_results": {"doubts": ["The single point of the surface alone has a force of 0.10 eV/Å, where the run that made its structure had 0.03. That run had no spin, and the single point has moments."]}, "run_times": ["placing of the adsorbate's starts, by geometry alone: 7 s on 4 vCPUs (Intel Xeon).", "relaxations with a learned potential, and not DFT, 2 runs (122 atoms): 1 to 40 s each on one shared H100.", "anneals by molecular dynamics, and relaxations with a learned potential, and not DFT, 5 runs (122 atoms): 30 to 83 s each on one shared H100.", "search for poses with the learned potential PET-MAD-S 1.6.0 and D3 (122 atoms): 1,561 s on 16 vCPUs (Intel Xeon).", "r²SCAN+rVV10 relaxation, with the learned potential PET-MAD choosing the steps, 13 runs (96 to 122 atoms): 387 to 4,694 s each on 16 vCPUs (AMD EPYC, Intel Xeon).", "r²SCAN+rVV10 single point, with a search for lower electronic states, 20 runs (96 to 122 atoms): 3,287 to 16,065 s each on 32 vCPUs (AMD EPYC, Intel Xeon).", "r²SCAN+rVV10 relaxation of a molecule in the DFT code, with the learned potential PET-MAD choosing the steps (26 atoms): 70 s on 16 vCPUs (AMD EPYC).", "r²SCAN+rVV10 single point of a molecule in the DFT code, with a search for lower electronic states (26 atoms): 55 s on 16 vCPUs (AMD EPYC).", "search for the step's paths with the learned potential PET-MAD and D3(BJ), 4 runs (122 atoms): 2,358 to 7,528 s each on 32 vCPUs (AMD EPYC).", "r²SCAN+rVV10 search for saddles and their ends in the DFT code, with the learned potential PET-MAD choosing the steps, 4 runs (122 atoms): 5,175 to 54,107 s each on 32 vCPUs (AMD EPYC, Intel Xeon).", "rev-vdW-DF2 single point, with a search for lower electronic states, 11 runs (96 to 122 atoms): 494 to 1,896 s each on 32 vCPUs (AMD EPYC, Intel Xeon).", "optB88-vdW single point, with a search for lower electronic states, 11 runs (96 to 122 atoms): 461 to 1,499 s each on 32 vCPUs (AMD EPYC, Intel Xeon).", "RPBE single point, with a search for lower electronic states, 11 runs (96 to 122 atoms): 717 to 4,348 s each on 32 vCPUs (AMD EPYC, Intel Xeon).", "rev-vdW-DF2 single point of a molecule in the DFT code, with a search for lower electronic states (26 atoms): 46 s on 16 vCPUs (AMD EPYC).", "optB88-vdW single point of a molecule in the DFT code, with a search for lower electronic states (26 atoms): 306 s on 16 vCPUs (Intel Xeon).", "RPBE single point of a molecule in the DFT code, with a search for lower electronic states (26 atoms): 16 s on 16 vCPUs (AMD EPYC).", "rev-vdW-DF2 single points on 3 structures in the DFT code, with a search for lower electronic states, 2 runs (122 atoms): 2,727 to 3,464 s each on 32 vCPUs (Intel Xeon).", "optB88-vdW single points on 3 structures in the DFT code, with a search for lower electronic states, 2 runs (122 atoms): 6,798 to 6,806 s each on 32 vCPUs (Intel Xeon).", "RPBE single points on 3 structures in the DFT code, with a search for lower electronic states, 2 runs (122 atoms): 11,027 to 11,473 s each on 32 vCPUs (Intel Xeon).", "search for the lowest product with the learned potential PET-MAD and D3(BJ) (122 atoms): 838 s on 16 vCPUs (AMD EPYC).", "r²SCAN+rVV10 search near a path's top in the DFT code, with the learned potential PET-MAD choosing the steps (122 atoms): 6,104 s on 16 vCPUs (AMD EPYC).", "r²SCAN+rVV10 force constants by finite differences in the DFT code, 65 runs (26 to 122 atoms): 766 to 5,884 s each on 16 vCPUs (AMD EPYC, Intel Xeon).", "r²SCAN+rVV10 force constants by finite differences in the DFT code, 8 runs (122 atoms): 3,316 to 7,908 s each on 32 vCPUs (AMD EPYC, Intel Xeon).", "a run of the DFT code that needed more memory (122 atoms): 3,705 s on 32 vCPUs (Intel Xeon).", "r²SCAN+rVV10 force constants by finite differences in the DFT code (122 atoms): 2,943 s on 60 vCPUs (AMD EPYC)."]}